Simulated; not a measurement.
{"formula": "ScPd3Au3", "space_group": "R-3", "property": "relaxed structure and formation energy", "method": {"name": "r²SCAN", "program": "dft", "known_error": "On alloys and other crystals with few anions or none in our tests, it missed measured formation enthalpies by 0.05 eV per atom and volumes by 1.5% on average. Its competing phases and elements may have used any of our builds. Put on one zero, their energies agreed within 0.13 meV per atom in nine of ten, but about one magnetic run in fifty ended in another state."}, "notes": ["A learned potential took the relaxation's first steps, and DFT finished it. No distortion of lower symmetry was looked for, except any that an order of spins or orbitals brings, so the crystal may be unstable against one.", "The values with spin–orbit coupling rest on a further run, with no atom moved. All the others leave it out.", "The hull is built from a list of measured and predicted phases of these elements, in the same method. Most of those were relaxed by a learned potential and then loosely by DFT, which in a few left the potential's cell as it was.", "In our tests the cohesive energies of 22 transition metals missed by 0.4 eV per atom on average, and a compound carries its elements' errors in proportion.", "The states at the Fermi level are averaged over about 0.1 eV.", "The formation energy is relative to hcp Sc (ferromagnetic in r²SCAN, unlike the real metal; the moments lower that metal by about 40 meV per Sc atom), fcc Pd (ferromagnetic in r²SCAN, unlike the real metal; the moments lower that metal by about 10 meV per Pd atom) and fcc Au.", "Our list of phases has no other structure of this formula, so none was compared."], "structure": {"cell": {"a": 7.544, "c": 14.144}, "sites": [["Sc", "6c", 0, 0, 0.237], ["Pd", "18f", 0.0466, 0.2391, 0.9182], ["Au", "18f", 0.0433, 0.2416, 0.4165]], "relaxed_in": "r²SCAN", "before_relaxation": {"source": "a calculated one from the Alexandria database", "space_group": "R-3", "cell": {"a": 7.616, "c": 14.257}, "sites": [["Sc", "6c", 0, 0, 0.237], ["Pd", "18f", 0.0467, 0.2391, 0.9181], ["Au", "18f", 0.0431, 0.2413, 0.4164]]}}, "values": {"formation_energy_eV_per_atom": -0.497, "energy_above_hull_meV_per_atom": 60, "cohesive_energy_eV_per_atom": 4.3, "band_gap_eV": 0.0, "states_at_fermi_level_per_eV_per_atom": 0.46, "unenhanced_sommerfeld_coefficient_mJ_per_K2_per_mol_of_atoms": 1.08, "density_g_per_cm3": 13.65, "volume_Å3_per_atom": 16.6, "magnetic_order": "none", "formation_energy_with_spin_orbit_eV_per_atom": -0.502, "band_gap_with_spin_orbit_eV": 0.0, "states_at_fermi_level_with_spin_orbit_per_eV_per_atom": 0.48, "dimensions_of_bonding": 3, "is_polar": false, "nearest_neighbours_Å": {"Sc–Pd": 2.75, "Pd–Au": 2.81}, "neighbours": {"Sc": "6 Pd (3 at 2.75 and 3 at 2.85 Å) and 6 Au (3 at 2.84 and 3 at 3.05 Å) [cuboctahedron]", "Pd": "2 Sc at 2.75 and 2.85 Å, 5 Au (2 at 2.81, 1 at 2.82 and 2 at 2.87 Å) and 5 Pd (2 at 2.85, 2 at 2.87 and 1 at 2.91 Å) [cuboctahedron]", "Au": "5 Pd (2 at 2.81, 1 at 2.82 and 2 at 2.87 Å), 2 Sc at 2.84 and 3.05 Å and 5 Au (1 at 2.89, 2 at 2.90 and 2 at 2.92 Å) [cuboctahedron]"}, "lowest_mixture_of_other_formulas": [{"formula": "ScPd3Au2", "space_group": "Cmmm", "share_of_atoms": 0.706, "formation_energy_eV_per_atom": -0.645, "structure_is_from": "Alexandria"}, {"formula": "ScPd2Au5", "space_group": "Pbam", "share_of_atoms": 0.202, "formation_energy_eV_per_atom": -0.454, "structure_is_by_analogy": true}, {"formula": "Pd3Au8", "space_group": "C2/m", "share_of_atoms": 0.092, "formation_energy_eV_per_atom": -0.099, "structure_is_from": "Alexandria"}], "energy_above_that_mixture_meV_per_atom": 60}, "notes_on_the_results": {"notes": ["No lower state came from starting with parallel spins."]}, "run_times": {"relaxation_and_ground_state": ["The learned potential PET-MAD, first guess at the structure, which DFT may not use (14 atoms): 9 s on 4 vCPUs (AMD EPYC).", "r²SCAN single point, 2 runs (14 atoms): 15 s (162 k-points, light settings) and 16 s (50 k-points, spin-polarised) on 4 vCPUs (Intel Xeon).", "r²SCAN single point, 3 runs (14 atoms): from 12 s to 21 s (both of those: 162 k-points, spin-polarised, light settings) on 16 vCPUs (Intel Xeon), summing to 52 s.", "r²SCAN relaxation (14 atoms, 162 k-points, 5 steps): 12 s on 16 vCPUs (Intel Xeon).", "r²SCAN single point with band energies (14 atoms, 6×6×6 k-mesh, bands at 172 k-points): 22 s on 16 vCPUs (Intel Xeon).", "r²SCAN single point with density of states (14 atoms, 80 k-points, 640-point k-mesh for the density of states): 11 s on 16 vCPUs (Intel Xeon).", "r²SCAN+SOC single point with density of states (14 atoms, 80 k-points, 640-point k-mesh for the density of states): 62 s on 16 vCPUs (Intel Xeon).", "Together these used 45 vCPU-minutes."]}}